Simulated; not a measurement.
{"formula": "La3Ru4Sn13", "space_group": "Pm-3n", "property": "surface energy and work function", "of": {"face": "(1 0 0)", "terminations": ["half a plane of Sn, with 2 Sn at 0.46 Å and LaRu4 at 0.94 Å beneath it as cut", "half a plane of Sn, with La2Sn5 at 1.52 Å beneath it as cut"]}, "method": {"name": "r²SCAN on a slab", "program": "dft", "known_error": "In our r²SCAN tests, work functions were 0.2 eV too low on average and up to 0.7 (37 faces of 16 crystals), and five elements' mean surface energies within 21% of measurement; compounds' are untested."}, "notes": ["The surface stress is rough: in our test on one face of a metal, it went from 0.8 to 1.9 N/m with the mesh and the thickness.", "The cut leaves half of one plane on each side, and a face that ends in a whole plane can have very different values.", "The cut breaks 13.4 La–Sn (3.43 to 3.50 Å), 10.3 Sn–Sn (3.04 to 3.37 Å), 6.2 Ru–Sn (2.67 Å) and 4.1 La–Ru (3.48 Å) bonds per nm², for the two new faces together.", "The slab's two sides differ, so its energy and stress are their means, and any pair of numbers is in the order of the terminations.", "The slab is bare and stoichiometric. A learned potential (PET-OMat) chose its cut and starting positions, from which r²SCAN relaxed it, with its middle held. A reconstruction may have been missed, and no other thickness was tried.", "The values leave out spin–orbit coupling."], "caution": "Some of these results are doubtful; see the notes after them.", "values": {"mean_surface_energy_J_per_m2": 1.02, "work_function_eV": [4.31, 3.94], "mean_tensile_surface_stress_averaged_over_directions_N_per_m": 1.7, "outer_atoms_move_out_from_slab_middle_A": [{"Sn": 0.01}, {"Sn": -0.02}]}, "structure": {"cell": {"a": 9.832}, "sites": [["La", "6c", 0.25, 0, 0.5], ["Ru", "8e", 0.25, 0.25, 0.25], ["Sn", "2a", 0, 0, 0], ["Sn", "24k", 0, 0.1546, 0.2987]], "relaxed_in": "r²SCAN", "starting_structure": "a calculated one from the Materials Project", "slab": {"atoms": 80, "thickness_A": 19.7, "surface_cell": {"a": 9.83, "b": 9.83, "gamma": 90.0}}}, "ground_state": {"method": "r²SCAN", "program": "dft", "energy_above_hull_meV_per_atom": 0, "magnetic_order": "none"}, "notes_on_the_results": {"notes": ["Relaxing forms new Ru–Sn bonds of 2.81 Å in place of severed ones.", "It moves Sn atoms by up to 1.1 Å, so the values are of a face that has rearranged, and may no longer end as it was cut.", "Another cut of this face gives 0.99 J/m², as the mean of its two sides."]}, "run_times": {"this_property": ["The learned potential PET-OMat, first guess at the structure, which DFT may not use (40 atoms): 12 s on 4 vCPUs (AMD EPYC).", "The learned potential PET-OMat, screening and relaxations of candidate slabs, 4 runs: from 77 s (at most 112 atoms, 1 face) to 2.6 min (at most 112 atoms, 3 faces) on 16 vCPUs (AMD EPYC), summing to 8.2 min.", "r²SCAN relaxation in a fixed cell, 6 runs (80 atoms, cell with vacuum): from 3.0 min (16 k-points, 8 steps) to 9.4 min (16 k-points, 9 steps) on 16 vCPUs, summing to 29 min.", "r²SCAN single point, 9 runs: from 77 s (80 atoms, 16 k-points, cell with vacuum) to 6.1 min (80 atoms, 36 k-points, cell with vacuum) on 16 vCPUs, summing to 31 min.", "Together these used 18 vCPU-hours.", "These runs were for 6 cuts of its faces together."]}}